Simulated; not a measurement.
{"formula": "Ba5Se4S", "space_group": "Immm", "property": "doping limits", "method": {"name": "r²SCAN+rVV10 supercells of the charged native defects, at one k-point, corrected for their size, and set against HSE06's band edges", "program": "VASP 6.6.1, with our DFT code for the band edges and the permittivity, and pydefect 0.10.1 for the correction", "known_error": "Where two crystals' limits differed by 0.75 eV or more, the one with the lower value had reached the higher measured carrier density in 26 of 26 p-type pairs, mostly against three oxides, and 36 of 47 n-type ones, and in wide gaps the limits can be too hopeful by 0.7 eV or more."}, "notes": ["The limits are from vacancies of Ba, Se and S; interstitial Ba, Se and S; the antisites S on Ba, Se on Ba, Ba on S and Ba on Se. Net charges are in brackets, with any spin. With its electrons paired, each is taken at its usual charges, or, if it has none, at growing charges of both signs, up to one that is too great for it, and beyond 4 only as far as its ions' full charges lead. Unpaired electrons are tried where one of those states has a level for them. A listed state needn't be the defect's stable one anywhere in the gap, and at a high charge may include carriers that the host traps beside it. The supercell has 50 atoms, and its images lie 11.4 Å apart. There, at one mean-value k-point, away from Γ, VASP relaxed 119 defect structures with PBEsol, and then, with r²SCAN+rVV10, each defect's best at each charge that it held. A relaxation stops, often at its first step in the second functional, once it is predicted to gain under 4 meV more in the first or 8 meV in the second, and that gain is counted. One that runs out of steps may have up to 50 meV left. The size correction (after Kumagai and Oba) uses a static permittivity of 12.1 to 12.5 by axis.", "A limit is the Fermi level at which the first of these native defects costs nothing, and says nothing of whether a dopant dissolves or is shallow.", "The remaining notes are on the crystal's structure and ground state.", "The gap in r²SCAN+rVV10 is typically 20 to 30% too narrow, by our tests."], "caution": "Some of these results are doubtful; see the notes after them.", "structure": {"cell": {"a": 4.64, "b": 6.57, "c": 23.216}, "sites": [["Ba", "2a", 0, 0, 0], ["Ba", "4i", 0, 0, 0.2007], ["Ba", "4i", 0, 0, 0.4036], ["Se", "4j", 0.5, 0, 0.0996], ["Se", "4j", 0.5, 0, 0.3016], ["S", "2d", 0.5, 0, 0.5]], "relaxed_in": "r²SCAN+rVV10", "starting_structure": "a calculated one from the Alexandria database"}, "values": {"host_band_gap_eV": 2.84, "p_type_limit_above_valence_band_eV": -0.28, "n_type_limit_below_conduction_band_eV": -1.53, "growth_for_these_limits": "the best for each doping"}, "ground_state": {"method": "r²SCAN+rVV10", "program": "our DFT code", "energy_above_hull_meV_per_atom": 4, "magnetic_order": "none"}, "notes_on_the_results": {"notes": ["Aligned by the mean electrostatic potential, HSE06's valence-band top lies 0.33 eV below r²SCAN+rVV10's, and its conduction-band bottom 0.27 eV above r²SCAN+rVV10's, whose gap is 2.24 eV with the supercell's settings. The chemical potentials are bounded by the crystal's competing phases, calculated in our DFT code with r²SCAN+rVV10 at 0 K. Any lower form of its own formula is ignored. These energies put the crystal 4 meV per atom above its competing phases of other formulas, which is within the functional's error, so it is taken as level with them, which narrows the chemical potentials' range or fixes them.", "p-type limit: −0.28 eV, counted from the valence-band top into the gap, and so inside the band. Only with the Fermi level there would Se on Ba (2+) and the S vacancy (2+) cost nothing. In a gap this wide, the error in that edge leaves it open whether p-type doping is hindered. This is with chemical potentials, counted from the elements at 0 K, of −4.61 eV for Ba, −0.18 eV for Se and −0.29 eV for S, in equilibrium with solid BaS from the Materials Project and solid BaSe from the Materials Project.", "In that growth, with the Fermi level at the valence-band top, the formation energies, in the order in which the donors would pin it, are 0.55 eV for Se on Ba (2+), 0.55 eV for the S vacancy (2+), 0.72 eV for the Se vacancy (2+), 1.52 eV for S on Ba (2+), 4.01 eV for Ba on S (4+), 4.08 eV for Ba on Se (4+), 1.24 eV for Se on Ba (+, spin 1/2), 2.91 eV for interstitial Ba (2+), 5.09 eV for Ba on Se (3+, spin 1/2), 5.09 eV for Ba on S (3+, spin 1/2), 2.03 eV for S on Ba (+, spin 1/2), 2.11 eV for the S vacancy (+, spin 1/2), 2.27 eV for the Se vacancy (+, spin 1/2), 7.06 eV for Ba on S (2+, spin 1), 7.10 eV for Ba on Se (2+, spin 1), 9.27 eV for Ba on S (+, spin 3/2) and 9.35 eV for Ba on Se (+, spin 3/2). Se on Ba (2+) has 6 Se at 2.47 to 3.36 Å, where Ba had 6 Se at 3.29 Å.", "n-type limit: −1.53 eV, counted from the conduction-band bottom into the gap, and so inside the band. Only with the Fermi level there would the Ba vacancy (2−) and Ba on S (3−, spin 1/2) cost nothing. This is with chemical potentials, counted from the elements at 0 K, of −0.01 eV for Ba, −4.78 eV for Se and −4.89 eV for S, in equilibrium with solid BaS from the Materials Project and solid BaSe from the Materials Project.", "In that growth, with the Fermi level at the conduction-band bottom, the formation energies, in the order in which the acceptors would pin it, are 3.07 eV for the Ba vacancy (2−), 4.60 eV for Ba on S (3−, spin 1/2), 4.81 eV for Ba on Se (3−, spin 1/2), 3.57 eV for Ba on S (2−), 3.72 eV for Ba on Se (2−), 8.93 eV for Se on Ba (4−), 9.05 eV for S on Ba (4−), 4.94 eV for interstitial S (2−), 5.49 eV for interstitial Se (2−), 8.40 eV for Se on Ba (3−, spin 1/2), 8.76 eV for S on Ba (3−, spin 1/2), 3.47 eV for Ba on S (−, spin 3/2), 3.67 eV for Ba on Se (−, spin 3/2), 7.93 eV for Se on Ba (2−), 7.97 eV for S on Ba (2−), 5.25 eV for the Ba vacancy (−, spin 1/2), 5.63 eV for interstitial S (−, spin 1/2), 6.05 eV for interstitial Se (−, spin 1/2), 9.45 eV for Se on Ba (−, spin 1/2) and 9.86 eV for S on Ba (−, spin 1/2). Where a defect costs more at a greater charge, by these energies it never takes that charge with the Fermi level in the gap. Around the Ba vacancy (2−), its 4 nearest Se (at first 3.28 Å away) move about 0.1 Å outwards, and its 2 nearest S (at first 3.28 Å away) move about 0.25 Å outwards.", "HSE06 often falls short in a gap this wide. DD-RSH-CAM, a hybrid whose exact exchange follows the crystal's screening in r²SCAN, puts the band edges 3.5 eV apart, by our DFT code and without spin–orbit coupling. With its edges in place of HSE06's, the same defects would give a p-type limit of 0.09 eV. In our tests on four oxides and nitrides, published n-type limits lay within about 0.2 eV of DD-RSH-CAM's, and three p-type ones between the two hybrids'.", "S on Ba (4+), S on Ba (3+), Se on Ba (4+) and Se on Ba (3+) are left out, since each doesn't hold that charge here, and takes electrons from the valence band or from distant atoms. The S vacancy (2−), the S vacancy (−), the Se vacancy (2−), the Se vacancy (−), Ba on S (4−) and Ba on Se (4−) are left out, since each doesn't hold that charge here, and gives electrons to the conduction band or to distant atoms. Whether a defect holds a charge was tested only in PBEsol or r²SCAN, so a state that is left out might be held with the Fermi level between r²SCAN's band edge and HSE06's. Both limits lie beyond r²SCAN's own band edges, so such a state could pin the Fermi level sooner. A hole or an electron in a wide orbital that is made of a band's own states is taken to move with that band's edge from r²SCAN to HSE06. The formation energies above include that change, which is 0.27 eV for Ba on S (−, spin 3/2), 0.27 eV for Ba on S (3−, spin 1/2), 0.27 eV for Ba on Se (−, spin 3/2) and 0.27 eV for Ba on Se (3−, spin 1/2). Far inside a band, a charge state that wasn't calculated can form first. So may one that the defect doesn't hold at the band's edge. Such a limit can therefore be too hopeful, by up to about 1 eV."]}, "run_times": {"this_property": ["Our DFT code, r²SCAN single point, 2 runs (10 atoms): 9 s (25 k-points) and 16 s (120 k-points) on 4 vCPUs (AMD EPYC).", "Our DFT code, r²SCAN single point with band energies, 2 runs (10 atoms, 25 k-points): 10 s (bands at 13 k-points) and 20 s (bands at 59 k-points) on 4 vCPUs (AMD EPYC).", "Our DFT code, HSE06 single point with band energies (10 atoms, 25 k-points, bands at 4 k-points): 1.9 min on 16 vCPUs (Intel Xeon).", "Our DFT code, r²SCAN single point with band energies (10 atoms, 64 k-points, bands at 4 k-points): 31 s on 4 vCPUs (Intel Xeon).", "Our DFT code, r²SCAN DFPT Γ-point phonons, permittivity and Born charges with their ground state (10 atoms, 40 k-points, further k-points of its own for the field's response): 61 s on 16 vCPUs (Intel Xeon).", "pydefect, finite-size charge corrections, 163 runs: 1 to 3 s each on 4 vCPUs, summing to 6.6 min.", "Our DFT code, r²SCAN DFPT permittivity and Born charges with their ground state (10 atoms, 40 k-points, further k-points of its own for the field's response): 21 s on 16 vCPUs (AMD EPYC).", "Our DFT code, RPA@r²SCAN dielectric matrix at one q-point with its ground state (10 atoms, 4 k-points, 1,476 empty bands, 150 eV screening cutoff): 65 s on 16 vCPUs (Intel Xeon).", "Our DFT code, DD-RSH-CAM single point (10 atoms, 25 k-points): 52 s on 16 vCPUs (Intel Xeon).", "Our DFT code, DD-RSH-CAM's screened stand-in single point with band energies (10 atoms, 25 k-points, bands at 4 k-points): 2.1 min on 16 vCPUs (Intel Xeon).", "Its runs, timed or not, include those on the perfect crystal, and any on an element, but not those behind its hull of competing phases."]}}